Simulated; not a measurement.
{"formula": "CoNi3Ga4", "space_group": "I4/mmm", "property": "magnetic moments under pressure", "method": {"name": "r²SCAN, from cells of slightly less and more volume with the shape and atoms relaxed, at 0 K", "program": "dft", "known_error": "In our tests of r²SCAN on three strongly magnetic metals, the net moment's fall with pressure was within 12% of the measured one in two of them, but three times too small in YFe₂, and in 29 crystals whose d ln m/d ln V was 1 or more, another meta-GGA found no magnetic order in half, and typically differed by a factor of two in the rest."}, "notes": ["The remaining notes are on the crystal's structure and ground state.", "r²SCAN puts the magnetic metals Cr, Fe and Co too low in energy beside many of their compounds, so one that has been made can seem unstable, most of all where that element is among its competing phases.", "r²SCAN can give a metal moments that are too large, or that the real one lacks, and can choose the wrong order."], "structure": {"cell": {"a": 4.062, "c": 11.583}, "sites": [["Co", "2a", 0, 0, 0], ["Ni", "2b", 0, 0, 0.5], ["Ni", "4e", 0, 0, 0.2475], ["Ga", "8g", 0, 0.5, 0.1251]], "relaxed_in": "r²SCAN", "starting_structure": "a calculated one from the Alexandria database"}, "values": {"log_moment_slope_with_log_volume": 1.11, "hydrostatic_bulk_modulus_GPa": 172}, "ground_state": {"method": "r²SCAN", "program": "dft", "energy_above_hull_meV_per_atom": 46, "magnetic_order": "antiferromagnetic"}, "notes_on_the_results": {"notes": ["With 2% less and more volume (steps of 0.02 in ln V), and the shape and atoms relaxed, in the same magnetic order, the pressure changes by +3.61 and −3.28 GPa, which is a bulk modulus of 172 GPa. Each 1% of volume changes a by 0.34% and c by 0.33%.", "The integral of the spin density's size, which is 0.24 μB per atom, changes by −2.26% when squeezed and by +2.20% when stretched, so d ln m/d ln V is 1.11."]}, "run_times": {"this_property": ["r²SCAN relaxation in a fixed cell, 5 runs (16 atoms, 432 k-points, spin-polarised): from 15 s (1 step) to 71 s (3 steps) on 16 vCPUs, summing to 2.4 min."]}}